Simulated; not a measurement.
{"formula": "Fr2ScTe3", "space_group": "Cmcm", "property": "optical response and colour of a metal", "method": {"name": "r²SCAN+rVV10", "program": "dft", "known_error": "In our tests on 21 metals, its reflectance near 633 nm missed the measured one by 4 percentage points in the median, but by 19 to 28 in copper, TiN and AuAl₂, and in an earlier test by 38 in VN."}, "notes": ["The spectrum is that of independent particles, without local fields or spin–orbit coupling. The free electrons' damping isn't calculated, but taken as 0.1 eV. The transitions between bands are smeared by 0.1 eV, and their lifetimes, which would smooth peaks and dips, are left out.", "A reflectance is a flat surface's at normal incidence, and the colour is that of its mirror reflection in daylight. They and ε are means over polarisations. The film is free-standing and has that mean ε, and the sunlight is AM1.5G. The sphere is far smaller than the wavelength, and a value for a range is a mean over photon energy. The dip is the lowest clear local minimum from 390 to 750 nm, and its place is only rough.", "The lowest plasmon is taken as the first energy at which ε₁ rises through zero with an ε₂ under 2, or under 5 if that zero is sharp. The strongest peak of energy loss can lie far higher.", "The remaining notes are on the crystal's structure and ground state.", "Nearly all the compounds of Fr from which the hull is built are copies of like elements' compounds, so a missing competing phase is likelier than usual."], "caution": "Some of these results are doubtful; see the notes after them.", "values": {"unscreened_plasma_energy_of_free_electrons_eV": 2.79, "least_unscreened_plasma_energy_over_polarisations_eV": 0.01, "polarisation_of_plasmon_and_onset": "along c", "lowest_plasmon_eV": 2.03, "interband_onset_eV": 1.72, "width_of_clear_window_above_plasmon_eV": 0.0, "reflectance_percent": {"450 nm": 21, "550 nm": 17, "633 nm": 22, "650 nm": 23}, "permittivity_at_633_nm": {"ε1": 4.2, "ε2": 0.85}, "dip_in_reflectance": {"wavelength_nm": 570, "reflectance_percent": 16}, "interband_ε2": {"0.5 eV": 0.0, "0.75 eV": 0.0, "1 eV": 0.08, "1.25 eV": 0.26, "1.5 eV": 0.34, "2 eV": 0.74, "3 eV": 3.7, "5 eV": 4.5}, "colour_CIELAB": {"L*": 49, "a*": 6, "b*": -7, "C*": 9}, "sunlight_absorbed_by_an_opaque_piece_percent": 69, "daylight_through_a_10_nm_film_percent": 84, "width_of_hyperbolic_range_eV": 1.46, "absorption_of_a_small_sphere_in_water_um2_per_um3": {"400 to 700 nm": 8.6, "700 to 1350 nm": 13}, "mean_interband_ε2_from_800_to_2500_nm": 0.14}, "structure": {"cell": {"a": 14.69, "b": 10.83, "c": 6.696}, "sites": [["Fr", "8g", 0.1459, 0.1606, 0.25], ["Sc", "4c", 0, 0.5991, 0.25], ["Te", "4c", 0, 0.8488, 0.25], ["Te", "8e", 0.3575, 0, 0]], "relaxed_in": "r²SCAN+rVV10", "starting_structure": "a guess, made by putting other elements into another crystal's structure, with its cell estimated from like compounds, by learned potentials and a fit to DFT's volumes"}, "ground_state": {"method": "r²SCAN+rVV10", "program": "dft", "energy_above_hull_meV_per_atom": 35, "magnetic_order": "none"}, "notes_on_the_results": {"notes": ["The free electrons' plasma energy is 2.79 eV (0.0 along a, 0.1 along b and 4.8 along c). The plasmon is given for light polarised along c, where the crystal conducts best. With the transitions between bands, the lowest plasmon lies at 2.03 eV, where that polarisation's ε₁ rises through zero and ε₂, with the free electrons' part, is 1.4. By axis, the lowest plasmons are: none under 8 eV (a zero at 6.31 eV is too damped) along a, 3.70 eV along b and 2.03 eV along c.", "Up to 8 eV, the mean ε₂ of the transitions between bands has local peaks of 7.0 at 3.4 eV and 5.7 at 5.9 eV. For light polarised along c, the ε₂ of the transitions between bands first reaches 1 at 1.72 eV. It is over 1 at the plasmon, so no clear window, in which it would stay under 1, opens there.", "At 633 nm, by axis, ε is 6.4 + 0.63i along a, 6.7 + 0.38i along b and −0.43 + 1.5i along c. Depending on the polarisation, it reflects 19% along a, 20% along b and 26% along c, a contrast of 7 points.", "Between 0.5 and 5 eV, a small sphere of it in water absorbs with its most prominent peak at 1.57 eV, where its cross-section for each volume is 45 μm² per μm³ and ε is −3.5 + 1.3i for the polarisation that absorbs most. The sphere's plasmon needs ε₁ near −3.5 and a small ε₂.", "From 0.3 eV, the lowest energy that is looked at, to 1.76 eV the crystal is hyperbolic: ε₁ is negative for one polarisation and positive for another, and in both larger in size than ε₂. The loss matters least at 0.92 eV, where ε is 5.5 + 0.00i along a, 5.9 + 0.02i along b and −22 + 3.0i along c. Its upper end is set by the negative ε₁, and just beyond it ε is −1.5 + 1.5i along c.", "Its free electrons move almost only along one direction. Such a metal often opens a gap by a Peierls distortion, which needs a larger cell or less symmetry than the relaxation allows."]}, "run_times": {"this_property": ["r²SCAN+rVV10 single point with independent-particle optics (12 atoms, 120 k-points, 148 empty bands, k·p interpolation between the k-points): 52 min on 16 vCPUs (Intel Xeon)."]}}